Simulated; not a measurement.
{"formula": "FeN", "space_group": "P6_3/mmc", "property": "plasma frequency and Fermi velocity", "method": {"name": "r²SCAN", "program": "The DFT code and BoltzTraP2 26.3.1", "known_error": "In our tests on 28 metals, its plasma frequencies missed the measured ones by 13% in the median and were mostly too high, most of all in the magnets Fe and FeSn, at 1.7 and 2.6 times the measured."}, "notes": ["BoltzTraP2 interpolated the bands from 13651 irreducible k-points. The sums over the Fermi surface are at 300 K, without spin–orbit coupling. The plasma frequency is Drude's, unscreened. All electrons are taken to have one mean free path λ, which isn't calculated. Correlations that make electrons heavier are left out.", "These are the figures of the magnetic order that is given, and can change much with that order.", "The remaining notes are on the crystal's structure and ground state.", "A real form can lie above another if it is made at high pressure or temperature. DFT can also misrank two forms, as r²SCAN puts rutile above anatase, and hcp Co above bcc.", "r²SCAN can give a metal moments that are too large, or that the real one lacks, and can choose the wrong order."], "structure": {"cell": {"a": 2.819, "c": 5.039}, "sites": [["Fe", "2a", 0, 0, 0], ["N", "2c", "1/3", "2/3", 0.25]], "relaxed_in": "r²SCAN", "starting_structure": "a calculated one from the Materials Project"}, "values": {"plasma_frequency_eV": 2.53, "rms_fermi_velocity_1e5_m_per_s": 2.83, "resistivity_times_mean_free_path_1e-16_ohm_m2": 23.8, "lowest_plasma_frequency_eV": 2.42, "highest_plasma_frequency_eV": 2.75, "resistivity_times_mean_free_path_along_best_axis_1e-16_ohm_m2": 21.9, "resistivity_times_mean_free_path_along_worst_axis_1e-16_ohm_m2": 25.0}, "ground_state": {"method": "r²SCAN", "program": "dft", "energy_above_hull_meV_per_atom": 172, "magnetic_order": "antiferromagnetic"}, "notes_on_the_results": {"notes": ["The plasma frequency is 2.42 eV in the ab plane and 2.75 along c, with a root mean square of 2.53. On their own k-mesh, these sums have 0.27 states per eV and atom at the Fermi level.", "The resistivity times λ is 25.0 × 10⁻¹⁶ Ω m² in the ab plane and 21.9 along c, with a harmonic mean of 23.8.", "The remaining notes are on the crystal's structure and ground state.", "The crystal lies 172 meV per atom above another structure of this formula, a measured one (COD 1535284) in space group F-43m."]}, "run_times": {"this_property": ["r²SCAN single point with band energies, 22 runs (4 atoms, 6,877 k-points, spin-polarised): from 9 s (bands at 234 k-points) to 20 s (bands at 1,228 k-points) on 16 vCPUs (AMD EPYC), summing to 4.9 min.", "BoltzTraP2, band interpolation and Boltzmann transport, 3 runs (4 atoms): from 7 s (10 bands, 234 irreducible k-points) to 19 s (10 bands, 1,700 irreducible k-points) on 4 vCPUs (Intel Xeon), summing to 33 s.", "BoltzTraP2, band interpolation and Boltzmann transport, 2 runs (4 atoms, 10 bands): 94 s (4,912 irreducible k-points) and 15 min (13,651 irreducible k-points) on 32 vCPUs.", "Together these used 10 vCPU-hours."]}}